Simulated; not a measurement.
{"material": "amorphous La₆₆Zr₃₄ oxide", "nominal_atomic_percent": {"La": 24.72, "O": 62.55, "Zr": 12.73}, "how_its_cells_were_made": "The learned potential PET-MAD-S 1.6 cooled 6 melts of about 98 atoms (starting temperature 4000 to 4400 K) at 89 to 800 K/ps, with its pressure corrected to DFT's, to 45% of their starting temperature, and then to 300 K in a few ps. VASP, in r²SCAN+rVV10 without spin, then relaxed each glass's atoms and volume at 0 K. Springs kept the hot anions from pairing. So fast a quench leaves more disorder than a real glass has, and the composition may really crystallise or unmix.", "cell": "Number 4 of 6. One cell's values scatter about the glass's.", "atoms_in_the_cell": {"La": 24, "O": 62, "Zr": 13}, "structure": {"method": "A learned potential's quench, last relaxed in r²SCAN+rVV10 by our DFT code.", "cubic_cell_side_angstrom": 11.397, "positions_angstrom": {"La": [[10.06, 2.68, 5.89], [9.08, 0.6, 2.61], [6.65, 0.83, 6.91], [10.26, 8.25, 2.55], [8.17, 4.41, 8.6], [8.26, 5.38, 2.39], [7.02, 2.32, 0.13], [6.83, 8.87, 4.33], [6.69, 8.46, 8.33], [5.19, 0.66, 3.1], [9.95, 10.68, 6.14], [2.92, 2.63, 0.69], [3.01, 2.8, 4.78], [1.38, 6.08, 0.53], [6.98, 9.45, 0.7], [0.79, 10.7, 0.14], [1.13, 1.02, 8.46], [3.61, 10.33, 6.21], [11.3, 3.32, 2.6], [4.23, 3.33, 8.23], [9.55, 6.67, 5.99], [9.01, 0.0, 9.59], [1.18, 11.13, 3.56], [5.53, 5.85, 10.83]], "O": [[8.64, 7.16, 3.87], [2.8, 10.59, 10.07], [8.03, 0.16, 0.42], [3.19, 1.99, 9.81], [2.48, 5.1, 8.61], [9.54, 2.75, 1.14], [8.73, 2.51, 9.79], [10.98, 9.56, 4.41], [5.75, 10.67, 5.32], [2.13, 2.81, 7.04], [2.73, 6.58, 2.56], [2.11, 4.07, 2.88], [9.46, 5.05, 10.75], [5.18, 7.22, 3.65], [8.35, 7.37, 1.01], [4.76, 5.4, 7.28], [10.79, 8.54, 6.93], [2.48, 9.12, 1.09], [7.98, 10.3, 7.47], [11.03, 1.39, 4.08], [1.19, 10.74, 6.16], [6.22, 4.92, 1.44], [6.03, 3.85, 9.75], [6.5, 0.93, 9.38], [4.48, 7.91, 6.45], [8.18, 9.85, 2.8], [10.24, 4.77, 6.99], [11.23, 10.18, 9.29], [0.76, 3.84, 0.32], [10.83, 10.45, 1.88], [11.16, 1.18, 10.48], [8.28, 9.02, 10.1], [4.76, 7.83, 0.71], [7.43, 6.52, 9.44], [8.34, 1.05, 5.07], [2.54, 8.97, 4.23], [11.34, 5.77, 2.38], [10.31, 6.91, 8.78], [7.68, 3.19, 6.61], [4.4, 3.01, 2.69], [0.77, 4.11, 5.15], [6.36, 4.88, 4.19], [4.6, 7.5, 9.29], [2.07, 7.57, 9.89], [3.67, 5.18, 4.64], [7.14, 7.12, 6.27], [7.08, 2.03, 2.75], [3.62, 4.96, 0.62], [0.07, 7.1, 4.55], [0.14, 3.35, 8.83], [2.03, 8.62, 7.56], [5.38, 2.26, 5.31], [5.36, 9.83, 10.2], [4.32, 0.52, 7.78], [9.06, 3.84, 4.04], [11.04, 7.94, 11.17], [3.25, 0.54, 4.35], [1.51, 1.13, 1.68], [5.27, 9.77, 2.58], [10.34, 0.99, 7.56], [1.73, 6.36, 6.33], [4.94, 1.06, 0.45]], "Zr": [[7.12, 3.05, 4.56], [1.56, 5.73, 4.13], [0.31, 8.32, 8.93], [3.75, 8.39, 2.57], [9.22, 7.12, 10.54], [1.01, 8.54, 5.69], [4.62, 0.36, 9.9], [3.6, 8.79, 10.67], [3.22, 6.9, 7.88], [5.36, 6.2, 5.55], [4.42, 5.0, 2.59], [0.96, 4.49, 7.37], [10.52, 3.13, 10.69]]}}, "density": {"method": "The volume that VASP's r²SCAN+rVV10 gave after the learned potential's quench.", "known_error": "It was 4% from the measured density (root mean square) in 45 oxide glasses and dense films.", "g_per_cm3": 6.18}, "thermal_conductivity": {"method": "Calculated by the harmonic theory of Allen and Feldman, in r²SCAN+rVV10 without spin, by our plane-wave PAW DFT code. That relaxed the cell's atoms again at its volume, to 0.003 eV/Å, and found its force constants by perturbation theory, at 500 eV and Γ. They were interpolated to 4×4×4 wavevectors, with the long-ranged forces of the Born charges. A mode's diffusivity sums its couplings to the others by the heat flux, and we gave that sum's delta function a Gaussian's standard deviation of 0.91 meV, which is four spacings of the lower half of the modes. The modes have Bose–Einstein statistics, and the structure is frozen at every temperature. Anharmonicity, the long free paths of sound waves, any electrons' heat and a film's interfaces are left out.", "known_error": "It usually reads low, and it failed its check on films. For about 55 bulk oxide glasses at room temperature, it gave a median 0.8 of the measured value, and 0.65 to 1.1 for eight in ten. About a quarter of those were measured as diffusivities, which we multiplied by our own heat capacities. For 19 oxide and nitride films the median was 0.8 too, but that range was 0.5 to 1.6, and it predicted the changes between one laboratory's films no better than assuming none. In–Zn and In–Ga–Zn oxides read 0.45 to 0.75, and no oxide of Hf or Zr could be checked. Other temperatures are nearly unchecked, and the cold values can be much lower still, as Si₃N₄'s was at 100 K.", "cautions": ["Some of these results are doubtful; see the notes after them."], "at_300_k_w_per_m_k": 0.823, "along_x_y_and_z_at_300_k_w_per_m_k": [0.782, 0.853, 0.834], "by_temperature_w_per_m_k": {"100 K": 0.449, "150 K": 0.606, "200 K": 0.71, "250 K": 0.778, "300 K": 0.823, "400 K": 0.876, "500 K": 0.903, "600 K": 0.919}, "notes_on_the_results": {"cautions": ["In this cell, the Bragg reflections are near or over our limit for a glass, so there may be some crystalline order."]}}, "dielectric_response": {"method": "Perturbation theory in r²SCAN+rVV10 by our DFT code, on a shifted 2×2×2 mesh, with the ions' part from the harmonic modes at Γ. One soft mode can dominate that part in a cell.", "known_error": "These weren't themselves checked against measurements. In 356 oxide cells both constants were a median 2% above those of a method in VASP, whose static constant erred by about 25% against measured oxides. That one was 1.6 to 1.8 times too high for five of nine films with much La or Zr, and only 0.4 to 0.6 of the four highest measured constants, those of Nb₂O₅, SrTa₂O₆, LaLuO₃ and a bismuth borate.", "electronic_dielectric_constant": 4.51, "static_dielectric_constant": 29.3, "mean_born_charges_e": {"La": 4.18, "O": -2.66, "Zr": 4.97}}, "notes_on_the_results": {"remarks": ["3 of the 6 melts showed Bragg peaks at first, and ended amorphous only when cooled again, faster."]}, "run_times": ["r²SCAN+rVV10 relaxation, perturbation theory with a field and Allen–Feldman sums in our DFT code (99 atoms): 726 s on 16 vCPUs (AMD EPYC)."]}